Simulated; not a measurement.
{"formula": "Sr2Pt4ZnIn3", "space_group": "P-4m2", "property": "electric field gradients and quadrupole couplings", "method": {"name": "r²SCAN", "program": "dft", "known_error": "These runs use's own PAW data, which differ from the ground state's."}, "notes": ["The gradients are for atoms at rest. Vzz is the tensor's principal value of largest size. A coupling is the size of eQVzz/h, for the isotope's tabulated quadrupole moment Q (Stone, IAEA, INDC(NDS)-0833, 2021). A site's number counts its element's sites in the structure's order.", "Spin–orbit coupling is left out, which can move the gradients at and beside Pt and In. In our tests it moved some heavy elements' by next to nothing, and Bi's in Bi₂Se₃ by over half."], "caution": "Some of these results are doubtful; see the notes after them.", "values": {"sites": {"Sr": {"Vzz_1e21_V_per_m2": 0.56, "asymmetry": 0.83, "isotope": "87Sr", "quadrupole_coupling_size_MHz": 4.16, "highest_NQR_line_MHz": 0.652}, "Pt1": {"Vzz_1e21_V_per_m2": 15.8, "asymmetry": 0.0, "Vzz_axis": "along c"}, "Pt2": {"Vzz_1e21_V_per_m2": 15.5, "asymmetry": 0.0, "Vzz_axis": "along c"}, "Pt3": {"Vzz_1e21_V_per_m2": -7.17, "asymmetry": 0.8, "Vzz_axis": "along c (towards a neighbouring In)"}, "Zn": {"Vzz_1e21_V_per_m2": 3.77, "asymmetry": 0.0, "isotope": "67Zn", "quadrupole_coupling_size_MHz": 11.1, "highest_NQR_line_MHz": 3.33}, "In1": {"Vzz_1e21_V_per_m2": 6.01, "asymmetry": 0.0, "isotope": "115In", "quadrupole_coupling_size_MHz": 112, "highest_NQR_line_MHz": 18.7}, "In2": {"Vzz_1e21_V_per_m2": -5.47, "asymmetry": 0.03, "isotope": "115In", "quadrupole_coupling_size_MHz": 102, "highest_NQR_line_MHz": 17.0}}}, "structure": {"cell": {"a": 4.685, "c": 10.314}, "sites": [["Sr", "2g", 0, 0.5, 0.244], ["Pt", "1a", 0, 0, 0], ["Pt", "1b", 0.5, 0.5, 0], ["Pt", "2g", 0, 0.5, 0.6185], ["Zn", "1c", 0.5, 0.5, 0.5], ["In", "1d", 0, 0, 0.5], ["In", "2g", 0, 0.5, 0.8739]], "relaxed_in": "r²SCAN", "starting_structure": "a calculated one from the Alexandria database"}, "ground_state": {"method": "r²SCAN", "program": "dft", "energy_above_hull_meV_per_atom": 62, "magnetic_order": "none"}, "notes_on_the_results": {"notes": ["By Löwdin's projections in the DFT code, Pt1's d orbitals hold 9.17 electrons, and dxy + dx²−y² − (dxz + dyz)/2 − dz² is −0.06, with z along the axis of Vzz; Pt2's d orbitals hold 9.17 electrons, and dxy + dx²−y² − (dxz + dyz)/2 − dz² is −0.05, with z along the axis of Vzz; Pt3's d orbitals hold 9.22 electrons, and dxy + dx²−y² − (dxz + dyz)/2 − dz² is +0.03, with z along the axis of Vzz. These counts move charge from anions to cations, so they compare only between sites with like neighbours, and to about 0.03 electron. A positive imbalance makes Vzz more positive, but uneven p orbitals, which aren't counted, often outweigh it.", "The gradient at Pt1, Pt2 and Pt3 is what is left of large parts that cancel.", "At Sr, Zn, In1 and In2, a coarser mesh of k-points may change the gradient by up to a quarter, or by 0.04 × 10²¹ V/m² where it is small.", "We haven't compared a gradient at Pt1, Pt2 and Pt3 with measurement, so the known error doesn't cover it.", "Where the asymmetry is near 1, Vzz's sign and axis say little."]}, "run_times": {"this_property": ["r²SCAN single point with electric field gradients (10 atoms, 1,800 k-points): 2.3 min on 4 vCPUs (Intel Xeon).", "r²SCAN single point with electric field gradients on a coarser k-mesh as a check (10 atoms, 784 k-points): 87 s on 4 vCPUs (Intel Xeon).", "r²SCAN single point (10 atoms, 384 k-points): 46 s on 4 vCPUs (Intel Xeon).", "Together these used 18 vCPU-minutes."]}}